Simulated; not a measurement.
{"formula": "Rb2OsF8", "space_group": "Imm2", "property": "Mössbauer parameters", "of": {"nucleus": "189Os"}, "method": {"name": "r²SCAN", "program": "dft", "known_error": "These runs use's own PAW data, which differ from the ground state's."}, "notes": ["The parameters are for atoms at rest. Velocities are for the γ ray of 36.2 keV. The coupling is eQVzz, for the ground level's tabulated quadrupole moment Q of +860 mb (Stone, IAEA, INDC(NDS)-0833, 2021).", "The isomer shift is against a source of ¹⁸⁹Ir, from the density at the nucleus by a straight line that is fitted to the measured shifts of 5 sites. So few sites, none of them in an alloy, make the known error itself unsure, and three of them are complex ions, which we calculated in salts of our own choice. We haven't compared this nucleus's calculated couplings with measured ones.", "Spin–orbit coupling is left out, which can move the gradients at and beside Os. In our tests it moved some heavy elements' by next to nothing, and Bi's in Bi₂Se₃ by over half.", "The remaining notes are on the crystal's structure and ground state.", "The gap of a halide in r²SCAN is typically 25 to 35% too narrow, by our tests.", "With spin–orbit coupling a gap in r²SCAN is usually too narrow, so it needn't be nearer the real one than the gap without."], "values": {"sites": {"Os": {"isomer_shift_mm_per_s": -0.12, "quadrupole_coupling_mm_per_s": -52.5, "Vzz_1e21_V_per_m2": -73.7, "asymmetry": 0.02, "Vzz_axis": "along c"}}}, "structure": {"cell": {"a": 6.006, "b": 11.999, "c": 5.142}, "sites": [["Rb", "4d", 0, 0.3247, 0], ["Os", "2a", 0, 0, 0.1041], ["F", "4c", 0.2727, 0, 0.2979], ["F", "4d", 0, 0.1372, 0.3111], ["F", "8e", 0.1942, 0.0988, 0.9093]], "relaxed_in": "r²SCAN", "starting_structure": "a guess, made by putting other elements into another crystal's structure, and relaxing or resizing it with learned potentials"}, "ground_state": {"method": "r²SCAN", "program": "dft", "energy_above_hull_meV_per_atom": 2, "magnetic_order": "none"}, "notes_on_the_results": {"notes": ["By Löwdin's projections in the DFT code, Os's d orbitals hold 5.22 electrons, and dxy + dx²−y² − (dxz + dyz)/2 − dz² is −1.05, with z along the axis of Vzz. These counts move charge from anions to cations, so they compare only between sites with like neighbours, and to about 0.03 electron. A positive imbalance makes Vzz more positive, but uneven p orbitals, which aren't counted, often outweigh it."]}, "run_times": {"this_property": ["r²SCAN single point with electric field gradients (11 atoms, 240 k-points): 20 s on 4 vCPUs (Intel Xeon).", "r²SCAN single point (11 atoms, 240 k-points): 32 s on 4 vCPUs (Intel Xeon).", "Together these used 3.5 vCPU-minutes."]}}